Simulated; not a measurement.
{"material": "amorphous Y₀.₈Mg₀.₂O₁.₄ on 4H-SiC", "family": "amorphous insulators on GaN and silicon carbide", "design": {"channel": "4H-SiC", "host": "Y", "guest": "Mg", "share": 0.2, "nitrogen": 0}, "what": "one cell of amorphous Y₀.₈Mg₀.₂O₁.₄", "formula": "Mg9Y36O63", "method": "Quenched from the melt with the learned potential PET-MAD, which also gave the vibrations, and relaxed with its cell in r²SCAN (our DFT code). The gap with vibrations is from one snapshot, so its difference from the gap at rest is noisy. A gap is at Γ. It passes over one filled level for every 20 anions, and up to as many empty ones that are spread over fewer than ten atoms. The optical permittivity is from r²SCAN in VASP.", "check_against_measurements": {"summary": "Barriers for holes were compared with 18 photoemission values from three groups, mostly of simple oxides on GaN. A change of insulator within one group's values was 0.63 eV off, against 1.03 eV for predicting no change, but among the metal oxides alone it was hardly better than predicting no change. Barriers for electrons failed the same check (1.6 eV off, no better than no change), and oxynitrides, the interface's own dipole and the other properties are unchecked.", "properties": {"barrier for holes": {"bar": "missed, with an error in a change of 0.63 eV, where 0.5 was allowed and predicting no change gives 1.03", "least_change_taken_as_resolved": "0.65 eV"}}, "failed": {"barrier for electrons": "an error in a change of 1.63 eV, against a bar of 0.50 and 1.60 for predicting no change"}}, "caveats": ["The hybrid's gaps of these glasses can miss those of real films by about 2 eV either way. Silica's is 9.9 eV against a measured 8.9 (Afanas'ev and Stesmans, 2000), and MgO's barriers on GaN are 2.3 eV for holes and 0.1 for electrons, against a measured 1.2 and 2.8 (Supardan and colleagues, 2019)."], "caution": "Some of these results are doubtful; see the notes after them.", "quench_ps": 13.8, "partly_crystallised": false, "density_g_cm3": 4.709, "optical_permittivity_zz": 3.712, "gap_ev": {"r2scan": 3.747, "hse06": 4.72, "dielectric_dependent_pbe0": 5.626, "dielectric_dependent_pbe0_with_vibrations": 5.45}, "cations": {"Mg": {"anions_around": 4.222, "median_bond_angstrom": 1.997}, "Y": {"anions_around": 6.111, "median_bond_angstrom": 2.289}}, "largest_force_left_ev_angstrom": 0.019, "structure_from_learned_potential": {"lattice_angstrom": [[11.645, 0.0, 0.0], [0.0, 11.645, 0.0], [0.0, 0.0, 11.645]], "sites_fractional": [["O", 0.0027, 0.1689, 0.7923], ["Mg", 0.335, 0.42, 0.3184], ["O", 0.9813, 0.3933, 0.6722], ["O", 0.3268, 0.5548, 0.9383], ["Y", 0.2943, 0.382, 0.0013], ["Mg", 0.83, 0.4084, 0.3185], ["O", 0.2446, 0.2762, 0.6224], ["Y", 0.943, 0.3568, 0.853], ["Mg", 0.9779, 0.543, 0.1251], ["O", 0.7535, 0.1735, 0.6549], ["O", 0.5816, 0.9503, 0.0652], ["Y", 0.156, 0.1742, 0.906], ["Y", 0.8323, 0.0893, 0.8124], ["O", 0.3598, 0.2664, 0.4147], ["O", 0.6278, 0.9028, 0.7841], ["O", 0.2073, 0.2388, 0.0847], ["Y", 0.4148, 0.8828, 0.1805], ["Y", 0.3827, 0.191, 0.7325], ["O", 0.6755, 0.4801, 0.0613], ["O", 0.4723, 0.3623, 0.6821], ["O", 0.9431, 0.4347, 0.4429], ["O", 0.5878, 0.0843, 0.4479], ["O", 0.0921, 0.1435, 0.2792], ["O", 0.1243, 0.0186, 0.0145], ["O", 0.776, 0.2618, 0.8878], ["Y", 0.6607, 0.6441, 0.1718], ["Y", 0.661, 0.7511, 0.6702], ["O", 0.7833, 0.4578, 0.7826], ["O", 0.9461, 0.9539, 0.1705], ["O", 0.6493, 0.3727, 0.2973], ["O", 0.0051, 0.1376, 0.5148], ["O", 0.7371, 0.6443, 0.5297], ["O", 0.9219, 0.9523, 0.7253], ["Y", 0.1609, 0.4306, 0.685], ["Y", 0.075, 0.0301, 0.6645], ["Y", 0.7589, 0.5923, 0.9055], ["Y", 0.2181, 0.8869, 0.9122], ["O", 0.2255, 0.0328, 0.4914], ["O", 0.4874, 0.7144, 0.1177], ["O", 0.8313, 0.2286, 0.357], ["Y", 0.655, 0.184, 0.3056], ["O", 0.0342, 0.7783, 0.9523], ["Y", 0.5037, 0.1134, 0.9914], ["Y", 0.4014, 0.0867, 0.4311], ["O", 0.6939, 0.8895, 0.5492], ["O", 0.4564, 0.7216, 0.6183], ["O", 0.2206, 0.8981, 0.2484], ["O", 0.7228, 0.7415, 0.0253], ["Y", 0.6399, 0.4993, 0.4445], ["Mg", 0.9665, 0.0539, 0.0418], ["O", 0.2446, 0.5092, 0.5332], ["Y", 0.3327, 0.8825, 0.6537], ["Y", 0.8746, 0.7159, 0.3896], ["Mg", 0.1643, 0.8944, 0.4109], ["O", 0.1435, 0.372, 0.8685], ["O", 0.8465, 0.9731, 0.9562], ["Y", 0.1229, 0.6088, 0.9292], ["Y", 0.0672, 0.3094, 0.1802], ["O", 0.0016, 0.6574, 0.2501], ["Y", 0.7633, 0.911, 0.1157], ["O", 0.2361, 0.7813, 0.5144], ["O", 0.7377, 0.7913, 0.2698], ["Y", 0.7799, 0.3109, 0.0641], ["Y", 0.1056, 0.5409, 0.3984], ["O", 0.9589, 0.2226, 0.0336], ["O", 0.7621, 0.5681, 0.3128], ["O", 0.4662, 0.8263, 0.3589], ["Y", 0.551, 0.8149, 0.9302], ["Y", 0.8774, 0.2749, 0.5385], ["O", 0.7442, 0.0244, 0.2713], ["O", 0.7283, 0.3966, 0.5675], ["Mg", 0.5599, 0.3867, 0.1539], ["O", 0.905, 0.4044, 0.1741], ["O", 0.3549, 0.9851, 0.0236], ["O", 0.1554, 0.8592, 0.721], ["Y", 0.1652, 0.2204, 0.4492], ["Mg", 0.9106, 0.8342, 0.8452], ["Y", 0.2355, 0.0734, 0.1652], ["Mg", 0.1244, 0.7191, 0.6293], ["Y", 0.8662, 0.545, 0.627], ["Y", 0.3265, 0.6123, 0.1276], ["O", 0.1858, 0.6104, 0.7506], ["O", 0.4145, 0.065, 0.2449], ["O", 0.9946, 0.8774, 0.3918], ["Y", 0.6563, 0.3219, 0.7353], ["Y", 0.3995, 0.6238, 0.7781], ["O", 0.0036, 0.6483, 0.533], ["O", 0.9411, 0.5278, 0.9573], ["Y", 0.0734, 0.8144, 0.1596], ["O", 0.5811, 0.6512, 0.8293], ["O", 0.6124, 0.2273, 0.1098], ["O", 0.3613, 0.2294, 0.9155], ["O", 0.4566, 0.4979, 0.4314], ["Mg", 0.3775, 0.3865, 0.5427], ["Y", 0.9327, 0.0491, 0.3384], ["O", 0.2722, 0.5979, 0.305], ["O", 0.1644, 0.3734, 0.3317], ["O", 0.8283, 0.6996, 0.7636], ["Y", 0.6356, 0.9051, 0.382], ["O", 0.4334, 0.0393, 0.6205], ["O", 0.1441, 0.4937, 0.0924], ["Y", 0.3741, 0.6728, 0.4477], ["Y", 0.6194, 0.0361, 0.6444], ["O", 0.401, 0.4295, 0.1578], ["O", 0.237, 0.0592, 0.7818], ["O", 0.2263, 0.7503, 0.0554], ["O", 0.561, 0.15, 0.8075], ["O", 0.3769, 0.8037, 0.8319]]}, "structure_after_r2scan": {"lattice_angstrom": [[11.454, -0.304, -0.276], [-0.304, 11.568, 0.222], [-0.276, 0.222, 11.801]], "sites_fractional": [["O", 0.9986, 0.1648, 0.7927], ["Mg", 0.3891, 0.3813, 0.309], ["O", 0.9583, 0.3929, 0.6776], ["O", 0.3134, 0.5789, 0.94], ["Y", 0.31, 0.3929, 0.9808], ["Mg", 0.8672, 0.4011, 0.334], ["O", 0.2329, 0.2909, 0.6195], ["Y", 0.9384, 0.3404, 0.8534], ["Mg", 0.9744, 0.5505, 0.1234], ["O", 0.7529, 0.1646, 0.6586], ["O", 0.5862, 0.9525, 0.0565], ["Y", 0.1645, 0.1764, 0.8968], ["Y", 0.8191, 0.0664, 0.8189], ["O", 0.3564, 0.2503, 0.4266], ["O", 0.6494, 0.9067, 0.7871], ["O", 0.2202, 0.2517, 0.0702], ["Y", 0.4149, 0.8866, 0.1729], ["Y", 0.3785, 0.193, 0.713], ["O", 0.6821, 0.4772, 0.0681], ["O", 0.4837, 0.3541, 0.6542], ["O", 0.0116, 0.3805, 0.4429], ["O", 0.5823, 0.0711, 0.4441], ["O", 0.0957, 0.1569, 0.2743], ["O", 0.1271, 0.0216, 0.0118], ["O", 0.7715, 0.2423, 0.8934], ["Y", 0.6586, 0.6335, 0.1777], ["Y", 0.6595, 0.7507, 0.6729], ["O", 0.7621, 0.453, 0.791], ["O", 0.9561, 0.9482, 0.1804], ["O", 0.5706, 0.3542, 0.3046], ["O", 0.9968, 0.1271, 0.509], ["O", 0.7218, 0.6398, 0.533], ["O", 0.9154, 0.9435, 0.7362], ["Y", 0.1399, 0.4387, 0.6624], ["Y", 0.0642, 0.0254, 0.6639], ["Y", 0.7466, 0.5838, 0.9116], ["Y", 0.2226, 0.8917, 0.9164], ["O", 0.2143, 0.0276, 0.5089], ["O", 0.4938, 0.7154, 0.1354], ["O", 0.8077, 0.2408, 0.3651], ["Y", 0.6333, 0.1759, 0.2969], ["O", 0.0501, 0.7628, 0.9636], ["Y", 0.5106, 0.1197, 0.9794], ["Y", 0.389, 0.0657, 0.4229], ["O", 0.6936, 0.8897, 0.5551], ["O", 0.4532, 0.741, 0.6242], ["O", 0.2195, 0.9261, 0.2659], ["O", 0.7241, 0.7337, 0.0322], ["Y", 0.6334, 0.4787, 0.4428], ["Mg", 0.9736, 0.0557, 0.0502], ["O", 0.2507, 0.5268, 0.5316], ["Y", 0.3162, 0.8927, 0.6534], ["Y", 0.8779, 0.7067, 0.3931], ["Mg", 0.1541, 0.8966, 0.4187], ["O", 0.1402, 0.3842, 0.8613], ["O", 0.8555, 0.9585, 0.967], ["Y", 0.1119, 0.5899, 0.9159], ["Y", 0.0893, 0.3243, 0.1695], ["O", 0.9961, 0.6588, 0.2513], ["Y", 0.7676, 0.9041, 0.1252], ["O", 0.2292, 0.7819, 0.5185], ["O", 0.7334, 0.7789, 0.2774], ["Y", 0.7933, 0.3136, 0.0632], ["Y", 0.1264, 0.5406, 0.3835], ["O", 0.9658, 0.2267, 0.0364], ["O", 0.7683, 0.5394, 0.3243], ["O", 0.4579, 0.8492, 0.3618], ["Y", 0.5624, 0.8177, 0.9279], ["Y", 0.8777, 0.2614, 0.546], ["O", 0.7453, 0.0222, 0.2707], ["O", 0.7411, 0.3921, 0.5663], ["Mg", 0.5601, 0.3795, 0.1416], ["O", 0.9205, 0.4025, 0.1854], ["O", 0.3556, 0.0108, 0.0231], ["O", 0.1421, 0.853, 0.7234], ["Y", 0.1574, 0.2358, 0.4427], ["Mg", 0.9191, 0.8257, 0.8578], ["Y", 0.2456, 0.0872, 0.1612], ["Mg", 0.1117, 0.7178, 0.6235], ["Y", 0.8477, 0.5455, 0.6443], ["Y", 0.3207, 0.6143, 0.1367], ["O", 0.1777, 0.6088, 0.7416], ["O", 0.43, 0.0839, 0.2385], ["O", 0.9819, 0.8762, 0.4112], ["Y", 0.6555, 0.3082, 0.7287], ["Y", 0.3838, 0.6425, 0.7762], ["O", 0.995, 0.6221, 0.5317], ["O", 0.9277, 0.506, 0.9623], ["Y", 0.0929, 0.8133, 0.1653], ["O", 0.5733, 0.6527, 0.8329], ["O", 0.6208, 0.2308, 0.1032], ["O", 0.3698, 0.2488, 0.8937], ["O", 0.449, 0.5118, 0.4206], ["Mg", 0.3673, 0.3971, 0.5343], ["Y", 0.9346, 0.0485, 0.3392], ["O", 0.2547, 0.6587, 0.2983], ["O", 0.2073, 0.3901, 0.3129], ["O", 0.8297, 0.6922, 0.7735], ["Y", 0.6407, 0.8993, 0.3859], ["O", 0.4279, 0.0427, 0.6128], ["O", 0.1419, 0.5133, 0.0921], ["Y", 0.3732, 0.6868, 0.4506], ["Y", 0.6134, 0.0314, 0.635], ["O", 0.407, 0.4394, 0.1412], ["O", 0.2354, 0.0587, 0.7793], ["O", 0.262, 0.7897, 0.0806], ["O", 0.5537, 0.1426, 0.7971], ["O", 0.3792, 0.8184, 0.8351]]}, "notes_on_the_results": {"known_limit": "Against 12 measured cases on GaN and SiC, ten of this method's conduction edges were within about 0.8 eV, as often high as low. MgO's was about 3 eV too low, and that of an oxide of Al and Ti 1.5 eV too high. So a change in the barrier for electrons between insulators was no better than predicting none. "}, "run_times": ["r²SCAN and HSE06 on the channel's crystal in our DFT code (8 atoms): 8 s on 16 vCPUs (Intel Xeon).", "melt, quench and vibrations of the glass with PET-MAD, 6 runs (108 atoms): 1,664 to 1,764 s each on 4 vCPUs (AMD EPYC).", "r²SCAN relaxation of the glass in our DFT code, 6 runs (108 atoms): 193 to 602 s each on 16 vCPUs (AMD EPYC, Intel Xeon).", "levels of the glass in our DFT code, once with HSE06 and twice with dielectric-dependent PBE0, 6 runs (108 atoms): 225 to 496 s each on 16 vCPUs (AMD EPYC, Intel Xeon).", "melt and quench of the insulator on the channel with PET-MAD, 10 runs (276 atoms): 1,029 to 1,886 s each on 16 vCPUs (AMD EPYC).", "r²SCAN relaxation of the stack in our DFT code, 10 runs (372 atoms): 174 to 323 s each on 16 vCPUs (AMD EPYC)."]}